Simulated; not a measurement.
{"formula": "CoNiRh4Ga2", "space_group": "P4/mmm", "property": "electric field gradients and quadrupole couplings", "method": {"name": "r²SCAN", "program": "dft", "known_error": "In our tests on 74 crystals, none a known magnet or with a U, 83 quadrupole couplings lay typically 10% from the measured ones, but small ones can be far off, and in four salts with nearly degenerate d orbitals Fe's Mössbauer splittings were mostly 1.6 to 3 times too large."}, "notes": ["The gradients are for atoms at rest. Vzz is the tensor's principal value of largest size. A coupling is the size of eQVzz/h, for the isotope's tabulated quadrupole moment Q (Stone, IAEA, INDC(NDS)-0833, 2021). A site's number counts its element's sites in the structure's order.", "The gradients are those of the magnetic state, whose order, uneven filling of the orbitals or slight distortion can give a site a gradient or an asymmetry that the structure's symmetry forbids. Where it makes a site's atoms differ, the largest is given. An NQR line leaves out the hyperfine field of that order, which would split it.", "The remaining notes are on the crystal's structure and ground state.", "r²SCAN puts the magnetic metals Cr, Fe and Co too low in energy beside many of their compounds, so one that has been made can seem unstable, most of all where that element is among its competing phases.", "r²SCAN can give a metal moments that are too large, or that the real one lacks, and can choose the wrong order."], "caution": "Some of these results are doubtful; see the notes after them.", "values": {"sites": {"Co": {"Vzz_1e21_V_per_m2": null}, "Ni": {"Vzz_1e21_V_per_m2": null}, "Rh": {"Vzz_1e21_V_per_m2": -1.08, "asymmetry": 0.89}, "Ga1": {"Vzz_1e21_V_per_m2": 0.23, "asymmetry": 0.0, "Vzz_axis": "along c", "isotope": "69Ga", "quadrupole_coupling_size_MHz": 0.935, "highest_NQR_line_MHz": 0.468}, "Ga2": {"Vzz_1e21_V_per_m2": -0.04, "asymmetry": 0.0, "Vzz_axis": "along c", "isotope": "69Ga", "quadrupole_coupling_size_MHz": 0.178, "highest_NQR_line_MHz": 0.089}}}, "structure": {"cell": {"a": 4.199, "c": 5.928}, "sites": [["Co", "1a", 0, 0, 0], ["Ni", "1d", 0.5, 0.5, 0.5], ["Rh", "4i", 0, 0.5, 0.2528], ["Ga", "1b", 0, 0, 0.5], ["Ga", "1c", 0.5, 0.5, 0]], "relaxed_in": "r²SCAN", "starting_structure": "a calculated one from the Open Quantum Materials Database"}, "ground_state": {"method": "r²SCAN", "program": "dft", "energy_above_hull_meV_per_atom": 12, "magnetic_order": "ferromagnetic"}, "notes_on_the_results": {"notes": ["In 10²¹ V/m², Vzz comes out as +0.33 (asymmetry 0.00) at Co and +0.02 (asymmetry 0.00) at Ni. That isn't given as a value, since it changes much with the k-points.", "By Löwdin's projections, Ga1's p orbital along the axis of Vzz holds 0.80 electrons, and the two across it 0.81 each on average; Ga2's p orbital along the axis of Vzz holds 0.81 electrons, and the two across it 0.81 each on average. These counts move charge from anions to cations, so they compare only between sites with like neighbours, and to about 0.03 electron. In our tests an imbalance of under 0.2 electron followed the gradient poorly.", "At Rh, a coarser mesh of k-points may change the gradient by up to a quarter, or by 0.04 × 10²¹ V/m² where it is small.", "Where the asymmetry is near 1, Vzz's sign and axis say little."]}, "run_times": {"this_property": ["r²SCAN single point with electric field gradients, 2 runs (8 atoms, spin-polarised): 37 s (1,694 k-points) and 65 s (3,872 k-points) on 16 vCPUs (AMD EPYC).", "r²SCAN single point (8 atoms, 810 k-points, spin-polarised): 41 s on 4 vCPUs (AMD EPYC).", "Together these used 30 vCPU-minutes."]}}